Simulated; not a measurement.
{"formula": "ScPt6Sb", "space_group": "P4/mmm", "property": "plasma frequency and Fermi velocity", "method": {"name": "r²SCAN", "program": "The DFT code and BoltzTraP2 26.3.1", "known_error": "In our tests on 28 metals, its plasma frequencies missed the measured ones by 13% in the median and were mostly too high, most of all in the magnets Fe and FeSn, at 1.7 and 2.6 times the measured."}, "notes": ["BoltzTraP2 interpolated the bands from 164 irreducible k-points. The sums over the Fermi surface are at 300 K, without spin–orbit coupling. The plasma frequency is Drude's, unscreened. All electrons are taken to have one mean free path λ, which isn't calculated. Correlations that make electrons heavier are left out."], "structure": {"cell": {"a": 3.999, "c": 8.092}, "sites": [["Sc", "1a", 0, 0, 0], ["Pt", "1c", 0.5, 0.5, 0], ["Pt", "1d", 0.5, 0.5, 0.5], ["Pt", "4i", 0, 0.5, 0.2449], ["Sb", "1b", 0, 0, 0.5]], "relaxed_in": "r²SCAN", "starting_structure": "a calculated one from the Alexandria database"}, "values": {"plasma_frequency_eV": 2.54, "rms_fermi_velocity_1e5_m_per_s": 3.17, "resistivity_times_mean_free_path_1e-16_ohm_m2": 26.6, "lowest_plasma_frequency_eV": 2.41, "highest_plasma_frequency_eV": 2.6, "resistivity_times_mean_free_path_along_best_axis_1e-16_ohm_m2": 25.5, "resistivity_times_mean_free_path_along_worst_axis_1e-16_ohm_m2": 29.1}, "ground_state": {"method": "r²SCAN", "program": "dft", "energy_above_hull_meV_per_atom": 60, "magnetic_order": "none"}, "notes_on_the_results": {"notes": ["The plasma frequency is 2.60 eV in the ab plane and 2.41 along c, with a root mean square of 2.54. On their own k-mesh, these sums have 0.40 states per eV and atom at the Fermi level.", "The resistivity times λ is 25.5 × 10⁻¹⁶ Ω m² in the ab plane and 29.1 along c, with a harmonic mean of 26.6."]}, "run_times": {"this_property": ["r²SCAN single point with band energies, 2 runs (8 atoms, 384 k-points): 16 s (bands at 65 k-points) and 19 s (bands at 164 k-points) on 4 vCPUs (AMD EPYC).", "r²SCAN single point with band energies (8 atoms, 384 k-points, bands at 320 k-points): 12 s on 16 vCPUs (AMD EPYC).", "BoltzTraP2, band interpolation and Boltzmann transport, 2 runs (8 atoms, 7 bands): 4 s (65 irreducible k-points) and 5 s (164 irreducible k-points) on 4 vCPUs (AMD EPYC).", "Together these used 6.1 vCPU-minutes."]}}